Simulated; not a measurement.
{"formula": "AgNi(SO4)2", "space_group": "P-1", "property": "magnetic ground state among collinear orders", "method": {"name": "r²SCAN", "program": "dft", "known_error": "On insulators without a U in our tests, it told rightly whether a magnet has a net moment or is an antiferromagnet in 124 of 135, missed measured ordered moments by 0.4 μB on average, and gave an order to 9 of 22 that really have none. Its competing phases and elements may have used any of our builds. Put on one zero, their energies agreed within 0.13 meV per atom in nine of ten, but about one magnetic run in fifty ended in another state."}, "notes": ["The moments are spins alone, and a site's is that within a sphere whose radius is about 0.4 of its atom's shortest bond.", "A label such as O2 counts that element's sites, in the structure's order."], "caution": "Some of these results are doubtful; see the notes after them.", "structure": {"cell": {"a": 4.701, "b": 4.874, "c": 6.946, "alpha": 94.21, "beta": 90.01, "gamma": 114.24}, "sites": [["Ag", "1a", 0, 0, 0], ["Ni", "1b", 0, 0, 0.5], ["S", "2i", 0.3617, 0.6647, 0.7241], ["O", "2i", 0.2405, 0.7631, 0.5628], ["O", "2i", 0.2546, 0.7294, 0.9145], ["O", "2i", 0.2832, 0.3379, 0.6975], ["O", "2i", 0.2841, 0.1673, 0.2705]], "relaxed_in": "r²SCAN", "starting_structure": "a calculated one, made by putting other elements into a structure from the Materials Project or the Crystallography Open Database and relaxing it with the learned potential PET-OMat"}, "values": {"magnetic_order": "ferrimagnetic", "kind_of_order_is_decided_in_this_method": false, "net_moment_μB_per_formula_unit": 1.0, "magnetisation_T": 0.081, "site_moments_μB": {"Ag": -0.46, "Ni": 1.64, "O2": -0.06, "O4": -0.04}, "list_of_orders_from_another_structure_or_filling": [{"order": "spins opposed in all of the Ni–Ni pairs at 4.79 Å and none at 6.87 Å", "energy_meV_per_magnetic_atom": -11.1}, {"order": "parallel spins on Ni with Ag opposed", "energy_meV_per_magnetic_atom": 0}, {"order": "spins opposed in 3/4 of the Ni–Ni pairs at 4.79 Å and all at 6.87 Å", "energy_meV_per_magnetic_atom": 6.1}, {"order": "spins opposed in half of the Ni–Ni pairs at 4.79 Å and all at 6.87 Å", "energy_meV_per_magnetic_atom": 10.4}]}, "ground_state": {"method": "r²SCAN", "program": "dft", "energy_above_hull_meV_per_atom": 0}, "notes_on_the_results": {"notes": ["By their coarse meshes of k-points, the list's energies can be several meV off.", "The runs in the list of orders had another structure, spin state or filling of the orbitals than the ground state, so their energies don't measure the coupling of its spins.", "The crystal's relaxation began in space group C2/m with 12 atoms in the primitive cell, and didn't keep that symmetry.", "The magnetic order is undecided, since an order that lay near or below parallel spins in rougher runs has no final run on this structure. The values are for the lowest that has one.", "This is the lowest state found from 11 collinear starts. The list's distances and energies, per Ni, are from rougher runs with fewer k-points, on the structure to which parallel spins first relaxed. With the two compared states relaxed and with the full k-points, the best other state whose large spins aren't parallel (spins opposed in half of the pairs at 4.79 Å and none at 6.87 Å) lies 28 meV per Ni higher. The list leaves out further states, from +11.7 up.", "Parallel spins gain 76 meV per Ni by a distortion that changes the crystal's symmetry, to which an opposed order led.", "Another order, which lay 11.1 meV per Ni below parallel spins in the rougher runs, has no final run on this state's structure. So their lead may be smaller.", "Without a U, the gap in r²SCAN of a compound with moments on an open d shell can be several times too narrow."]}}